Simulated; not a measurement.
{"reaction": "Hf(NMe2)3(NEtMe) → HfH(NMe2)3 + MeN=CHMe", "what": "β-Hydride elimination from NEtMe in tris(dimethylamido)(ethylmethylamido)hafnium, in the gas", "ligands": {"NMe2": "dimethylamido", "NEtMe": "ethylmethylamido"}, "about": "Each species is calculated as one uncharged molecule in vacuum, in its lowest form found, whatever its form in a real solid, liquid or vapour. Molecules are chosen to fill series, and some have never been made.", "series": ["β-Hydride elimination from NEtMe in M(NMe2)3(NEtMe), in the gas", "β-Hydride elimination from X in Hf(NMe2)3X, in the gas", "β-Hydride elimination from NEtMe in Hf(NEtMe)Z3, in the gas"], "method": {"program": "The DFT code, in Gaussian basis sets, with all electrons and scalar relativity (X2C).", "structures": "Shapes, conformers and spins were searched with the learned potential OrbMol-v2. The lowest few of each spin were then relaxed in PBE0-D3(BJ), which also gave the harmonic vibrations. That used x2c-TZVPPall on C and H, and the energies' basis on other atoms.", "energies": "Single points on those structures, each with a search for lower electronic states, in x2c-TZVPPall (quadruple zeta from K on) with added diffuse functions, and with no counterpoise correction. Open shells are unrestricted, and so is a singlet where that lowers it. Each species has the spin that is lowest in ωB97M-V, which is the main method. ωB97M(2) is a double hybrid.", "CCSD(T)": "On restricted Hartree–Fock orbitals, in x2c-TZVPPall, plus MP2's change on going to x2c-QZVPPall with added diffuse functions. Hf to Hg instead have cc-pwCVTZ-PP and cc-pwCVQZ-PP, with core potentials. The valence is correlated, with any shells just under it, and the rest is frozen. It isn't extrapolated to a complete basis.", "thermal_terms": "An ideal gas at 1 bar, of rigid rotors with PBE0-D3(BJ)'s unscaled harmonic vibrations. The entropy of modes under about 100 cm⁻¹ is damped by Grimme's formula. Only one conformer counts, so entropies and free energies of floppy molecules are rough. All the methods share these terms, and the spin–orbit shift.", "charges_and_bond_orders": "Intrinsic charges and spin populations come from the DFT code's own form of intrinsic atomic orbitals, and bond orders are Wiberg–Mayer indices in similar orbitals.", "spin_orbit_coupling": "Its shift is that of self-consistent two-component PBE0, in a triple-zeta basis with spin–orbit core potentials on heavy atoms. A light degenerate radical has its first-order lowering instead, and a free F, Cl or Br atom has its hydride's shift plus that lowering (an atom's from the DFT code's built-in PBE atom)."}, "check_against_measurements": "This kind of step is unchecked, as the check had no such case. On 16 measured enthalpies of reductive elimination (of H2, CH4, SiH4 or a halogen, mostly from groups 13 and 14), ωB97M-V is off by a mean of 11 kJ/mol (3.7%), and passes the marks that were set beforehand.", "check_of_the_search": "Of 139 random reactions that were searched again, with 2.5 times the effort and other random starts, 0 of 263 species and 2 of 32 saddles came out over 4 kJ/mol lower. The largest fall in a barrier was 41 kJ/mol (13%). The reaction enthalpies moved by a mean of 0.1 kJ/mol (0.04%). That leaves out 1 whose repeat hadn't ended.", "products_less_reactants": {"enthalpy_at_298_K_kJ_per_mol": {"ωB97M-V": 170.8, "PBE0-D3(BJ)": 178.8, "r²SCAN-D4": 172.5, "ωB97M(2)": 175.3, "CCSD(T)": 175.7}, "agreement": "The 5 values agree on its sign. They span 8 kJ/mol, or 5% of ωB97M-V's.", "its_parts_kJ_per_mol": {"ωB97M-V electronic energy": 189.3, "spin–orbit shift": -0.1, "PBE0-D3(BJ) zero-point energy": -18.6, "heating to 298 K": 0.2}, "PBE0-D3(BJ)_entropy_at_298_K_J_per_mol_K": 172, "ωB97M-V_Gibbs_energy_at_1_bar_kJ_per_mol": {"298 K": 119, "500 K": 82, "700 K": 44}, "D3(BJ)_dispersion's_part_of_PBE0's_value_kJ_per_mol": 24.2}, "barrier": {"path": "One step, in the reactant's spin, in which a hydrogen moves from the ligand's β carbon to the centre, through a four-membered ring. No other mechanism was searched, and one may be faster.", "search": "It's the lowest found in 40 tries with the learned potential OrbMol-v2, refined in PBE0-D3(BJ). It was followed downhill to both sides in PBE0-D3(BJ) too.", "check_against_measurements": "This reaction counts as unchecked, as the check had too few cases like it. A check on 9 measured activation energies (of β-hydride elimination from alkyls of B, Al and Ga, and of the decay of SiH4, Si2H6 and GeH4) missed its marks, as only 5 gave a saddle in PBE0. With ωB97M-V added for such saddles, 9 of the same cases give one, and ωB97M-V is off by a mean of 10 kJ/mol (6.3%), and most on Si2H6, whose saddle lies under its products. Its changes between like molecules are 83% off, and too few are clear for a verdict.", "notes": ["In enthalpy the saddle lies below the separate products, so parting those takes more than this barrier."], "from_the_separate_reactants_to_the_saddle_without_tunnelling": {"enthalpy_at_298_K_kJ_per_mol": {"ωB97M-V": 157.2, "PBE0-D3(BJ)": 167.3, "r²SCAN-D4": 159.2, "ωB97M(2)": 160.9, "CCSD(T)": 163.3}, "agreement": "The 5 values agree on its sign. They span 10 kJ/mol, or 6% of ωB97M-V's.", "its_parts_kJ_per_mol": {"ωB97M-V electronic energy": 173.1, "spin–orbit shift": 0.1, "PBE0-D3(BJ) zero-point energy": -14.9, "heating to 298 K": -1.1}, "PBE0-D3(BJ)_entropy_at_298_K_J_per_mol_K": -10, "ωB97M-V_Gibbs_energy_at_1_bar_kJ_per_mol": {"298 K": 160, "500 K": 161, "700 K": 162}, "D3(BJ)_dispersion's_part_of_PBE0's_value_kJ_per_mol": -3.6}, "saddle_in_PBE0-D3(BJ)": {"imaginary_wavenumber_cm⁻¹": 196, "breaking": [{"bond": "C–H", "length_Å": 2.178, "order": 0.11}, {"bond": "Hf–N", "length_Å": 2.387, "order": 0.33}], "forming": [{"bond": "Hf–H", "length_Å": 1.942, "order": 0.6}], "moving_hydrogen's_intrinsic_charge_e": -0.38, "centre's_intrinsic_charge_e": 1.3, "atoms_Å": "Hf 0.000 0.000 0.000; C 0.883 0.290 3.000; N -0.108 0.484 1.980; C -1.305 1.102 2.485; H 0.508 -0.339 3.822; H 1.207 1.241 3.452; H 1.772 -0.201 2.595; H -2.059 1.192 1.696; H -1.118 2.114 2.880; H -1.756 0.516 3.299; C -2.717 -1.226 -1.183; N -1.660 -1.174 -0.211; C -1.826 -2.205 0.788; H -2.598 -0.431 -1.917; H -3.706 -1.113 -0.711; H -2.733 -2.190 -1.717; H -1.805 -3.212 0.344; H -1.031 -2.163 1.538; H -2.785 -2.105 1.320; C 2.831 -1.146 -0.046; N 1.455 -1.374 -0.414; C 1.285 -2.658 -1.045; H 3.500 -1.186 -0.920; H 2.960 -0.161 0.409; H 3.193 -1.901 0.668; H 1.874 -2.736 -1.972; H 0.238 -2.825 -1.297; H 1.615 -3.479 -0.390; C 1.502 1.163 -2.732; C 1.041 2.060 -1.641; N 1.374 1.908 -0.408; C 1.017 3.010 0.476; H 1.856 0.207 -2.349; H 2.328 1.668 -3.246; H 0.706 1.001 -3.458; H 0.557 2.988 -1.964; H -0.863 1.028 -1.403; H 1.452 2.844 1.459; H -0.070 3.088 0.598; H 1.384 3.961 0.079"}}, "rates": {"method": "Transition-state theory for this one path, with no tunnelling or recrossing. It's capped where the step or its reverse would outrun the collisions of hard spheres 5 Å across. It's the forward rate alone, in the high-pressure limit, so a small molecule at a reactor's pressure can be far slower, and a surface far faster. The rates aren't checked against measurements, and an error of 10 kJ/mol changes one 8-fold at 300 °C. The methods share their entropies, whose error can be tenfold too, and isn't in the spread.", "200 °C": {"log10_of_the_rate_per_s": {"ωB97M-V": -4.8, "PBE0-D3(BJ)": -5.9, "r²SCAN-D4": -5.0, "ωB97M(2)": -5.2, "CCSD(T)": -5.5}, "spread_across_methods_in_powers_of_ten": 1.1, "in_ωB97M-V": {"set_by": "the saddle", "ΔH_kJ_per_mol": 157, "log10_of_the_prefactor_of_exp(−ΔH/RT)_per_s": 12.5}}, "300 °C": {"log10_of_the_rate_per_s": {"ωB97M-V": -1.7, "PBE0-D3(BJ)": -2.6, "r²SCAN-D4": -1.9, "ωB97M(2)": -2.0, "CCSD(T)": -2.2}, "spread_across_methods_in_powers_of_ten": 0.9, "in_ωB97M-V": {"set_by": "the saddle", "ΔH_kJ_per_mol": 157, "log10_of_the_prefactor_of_exp(−ΔH/RT)_per_s": 12.7}}, "400 °C": {"log10_of_the_rate_per_s": {"ωB97M-V": 0.6, "PBE0-D3(BJ)": -0.2, "r²SCAN-D4": 0.4, "ωB97M(2)": 0.3, "CCSD(T)": 0.1}, "spread_across_methods_in_powers_of_ten": 0.8, "in_ωB97M-V": {"set_by": "the saddle", "ΔH_kJ_per_mol": 157, "log10_of_the_prefactor_of_exp(−ΔH/RT)_per_s": 12.8}}}, "species": [{"species": "Hf(NMe2)3(NEtMe)", "name": "tris(dimethylamido)(ethylmethylamido)hafnium", "formula": "C9H26HfN4", "spin": "singlet", "starts_relaxed": {"by the learned potential": 40, "by DFT, until clearly higher": 2}, "in_PBE0-D3(BJ)": {"bonds_to_the_centre": [{"ligand": "NMe2", "count": 3, "distances_Å": {"Hf–N": 2.04}, "bond_order": 0.94, "relaxed_force_constant_N_per_m": 293, "ligand's_intrinsic_charge_e": -0.35}, {"ligand": "NEtMe", "count": 1, "distances_Å": {"Hf–N": 2.034}, "bond_order": 0.97, "relaxed_force_constant_N_per_m": 291, "ligand's_intrinsic_charge_e": -0.32}], "angles_degrees": {"N–Hf–N": [106, 107, 108, 110, 112, 113]}, "centre's_charge_e": {"intrinsic": 1.36, "Bader": 2.44}, "dipole_moment_D": 0.37, "highest_filled_level_eV": -5.75, "orbital_gap_eV": 5.47, "zero_point_energy_kJ_per_mol": 927.6, "entropy_at_298_K_J_per_mol_K": 653, "strongest_harmonic_infrared_bands_[cm⁻¹,km/mol]": [[991, 360], [1286, 258], [2955, 242], [2962, 731], [2992, 315]], "atoms_Å": "Hf 0.000 0.000 0.000; C -0.281 -0.280 3.060; N 0.289 0.463 1.966; C 1.049 1.597 2.427; H -0.954 0.340 3.671; H 0.495 -0.675 3.733; H -0.864 -1.130 2.697; H 1.459 2.160 1.584; H 1.894 1.291 3.062; H 0.435 2.290 3.022; C -2.976 -0.229 -0.997; N -1.848 -0.808 -0.317; C -2.139 -2.130 0.181; H -2.733 0.764 -1.382; H -3.848 -0.126 -0.334; H -3.295 -0.844 -1.853; H -2.452 -2.810 -0.626; H -1.256 -2.576 0.650; H -2.945 -2.123 0.930; C 1.181 -2.293 -1.606; N 1.367 -1.435 -0.462; C 2.583 -1.743 0.246; H 1.153 -3.355 -1.319; H 0.238 -2.068 -2.115; H 1.990 -2.177 -2.343; H 2.599 -2.787 0.592; H 2.691 -1.100 1.122; H 3.471 -1.602 -0.389; C 1.963 1.112 -2.749; C 1.053 2.177 -2.178; N 0.233 1.696 -1.097; C -0.672 2.714 -0.610; H 2.627 0.707 -1.983; H 2.575 1.524 -3.553; H 1.383 0.281 -3.158; H 1.660 3.032 -1.837; H 0.412 2.573 -2.982; H -1.275 2.342 0.231; H -1.377 3.049 -1.384; H -0.137 3.602 -0.241"}}, {"species": "HfH(NMe2)3", "name": "tris(dimethylamido)hydridohafnium", "formula": "C6H19HfN3", "spin": "singlet", "starts_relaxed": {"by the learned potential": 32, "by DFT, until clearly higher": 1}, "in_PBE0-D3(BJ)": {"bonds_to_the_centre": [{"ligand": "H", "count": 1, "distances_Å": {"Hf–H": 1.872}, "bond_order": 0.78, "relaxed_force_constant_N_per_m": 151, "ligand's_intrinsic_charge_e": -0.39}, {"ligand": "NMe2", "count": 3, "distances_Å": {"Hf–N": 2.015}, "bond_order": 1.02, "relaxed_force_constant_N_per_m": 317, "ligand's_intrinsic_charge_e": -0.29}], "angles_degrees": {"H–Hf–N": [107, 108], "N–Hf–N": [111, 112]}, "centre's_charge_e": {"intrinsic": 1.27, "Bader": 2.35}, "dipole_moment_D": 2.06, "highest_filled_level_eV": -6.21, "orbital_gap_eV": 5.93, "zero_point_energy_kJ_per_mol": 656.1, "entropy_at_298_K_J_per_mol_K": 531, "strongest_harmonic_infrared_bands_[cm⁻¹,km/mol]": [[561, 232], [981, 352], [1633, 328], [2972, 527], [3013, 228]], "atoms_Å": "Hf 0.000 0.000 0.000; H -0.229 1.854 0.106; C -0.241 -0.043 -2.903; N 0.678 -0.415 -1.851; C 1.890 -1.005 -2.351; H 0.199 0.689 -3.593; H -0.562 -0.912 -3.495; H -1.146 0.421 -2.488; H 2.434 -0.319 -3.015; H 2.555 -1.274 -1.528; H 1.687 -1.920 -2.926; C 2.643 0.070 1.224; N 1.340 -0.526 1.411; C 1.273 -1.369 2.574; H 3.426 -0.688 1.081; H 2.934 0.696 2.078; H 2.654 0.721 0.340; H 0.275 -1.800 2.680; H 1.499 -0.811 3.494; H 1.990 -2.200 2.515; C -2.663 -1.676 -0.461; N -1.797 -0.849 0.334; C -2.336 -0.572 1.646; H -3.644 -1.207 -0.619; H -2.843 -2.650 0.015; H -2.220 -1.865 -1.441; H -1.659 0.076 2.220; H -3.300 -0.049 1.592; H -2.484 -1.489 2.233"}}, {"species": "MeN=CHMe", "name": "N-methylethanimine", "formula": "C3H7N", "smiles": "CC=NC", "spin": "singlet"}], "run_times": ["search over shapes, conformers and spins, with the learned potential OrbMol-v2, 3 runs (11 to 40 atoms): 27 to 667 s each on 4 vCPUs (AMD EPYC).", "PBE0-D3(BJ) relaxations and vibrations, in the DFT code, 2 runs (29 to 40 atoms): 204 to 1,166 s each on 16 vCPUs (AMD EPYC).", "single points in four functionals, with PBE0's charges and bond orders, in the DFT code, 3 runs (29 to 40 atoms): 120 to 463 s each on 16 vCPUs (AMD EPYC).", "PBE0-D3(BJ) relaxations and vibrations, in the DFT code (11 atoms): 15 s on 4 vCPUs (AMD EPYC).", "single points in four functionals, with PBE0's charges and bond orders, in the DFT code (11 atoms): 34 s on 4 vCPUs (AMD EPYC).", "PBE0 single points without and with spin–orbit coupling, in the DFT code, 2 runs (40 atoms): 44 to 54 s each on 16 vCPUs (AMD EPYC).", "CCSD(T) in a triple-zeta basis, and MP2 in a quadruple-zeta one, in the DFT code (40 atoms): 181 s on one H100.", "PBE0 single points without and with spin–orbit coupling, in the DFT code (29 atoms): 20 s on 8 vCPUs (AMD EPYC).", "CCSD(T) in a triple-zeta basis, and MP2 in a quadruple-zeta one, in the DFT code, 2 runs (29 to 40 atoms): 48 to 127 s each on one H200.", "PBE0 single points without and with spin–orbit coupling, in the DFT code (11 atoms): 4 s on 4 vCPUs (AMD EPYC).", "CCSD(T) in a triple-zeta basis, and MP2 in a quadruple-zeta one, in the DFT code (11 atoms): 12 s on 8 vCPUs (AMD EPYC).", "search for the saddle point, with the learned potential OrbMol-v2 (40 atoms): 2,359 s on 4 vCPUs (AMD EPYC).", "PBE0-D3(BJ) saddle search and vibrations, in the DFT code (40 atoms): 2,397 s on 16 vCPUs (AMD EPYC)."]}